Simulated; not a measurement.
{"film": "amorphous sp²-bonded BN", "guest": "Ni", "method": "Plane-wave PAW DFT in our DFT code, at Γ, in fixed periodic cells with one added atom of the guest. Many starts were proposed by a learned potential, and r²SCAN found every structure here, with a cutoff of 330 eV, coarse grids and a held total spin. Energies are single points at those structures, with a free spin and the program's search for lower electronic states, in r²SCAN, r²SCAN+rVV10 and PBEsol at 570 eV, and in HSE06 and DD-PBE0 at 510 eV. (The cutoffs are smooth, and the program's warnings quote their upper ends, 10% higher.) Another method may prefer another site, spin or path than r²SCAN's. DD-PBE0 is PBE0 with 1/ε∞ of exact exchange, here 0.27. A full shell with a wide gap was tested for a magnetic state only in r²SCAN. There is no spin–orbit coupling, and no thermal or zero-point term. A cell's highest filled and lowest empty Kohn–Sham levels are given where they lie at the guest, shifted for its images, which can put them outside the gap.", "cells": "The film is modelled by 5 periodic cells, with no surface, which were chosen from 12 for a low energy and a wide gap. Each was built from chosen groups, with no dangling bond, by Wooten, Winer and Weaire's bond switching on our own rough springs, at a chosen 2.1 g/cm³, so its chemistry is assumed, and a deposited film has more defects. The learned potential PET-MAD-S 1.6 then relaxed each, with or without a brief anneal, and kept whichever of 20 or more local disturbances lowered it, and r²SCAN+rVV10 relaxed it to zero stress. This record uses 3 of them.", "check_against_measurements": "We found no measured energy of solution or charge level to check these against. Ten ions' bonds in silica, two silicate glasses and As₂Se₃ were a mean of 3.7% from those in X-ray absorption, and mostly too long, which missed our mark of 3%. The measured ions have compensating charges nearby, which these lack, and six are in a glass of another composition.", "known_errors": "Cells scatter by a median 0.14 eV, and in 10 trials another seed's first search moved the stablest energy by a mean of 0.15 eV (each about 6% of a typical one), and at worst by 0.65 eV. In cells four times as large, 9 energies at charge +1 moved by a mean of 0.02 eV (about 1%), 16 at +2 by 0.10 eV (2%), and 10 at higher charges by 0.25 eV (5%), and at worst by 0.53 eV. About a tenth of charged sites have a potential that is centred away from the guest, and can be further off. VASP's r²SCAN, at the same structures, differed from 21 energies of solution by a mean of 0.04 eV (1.5%). A search twice as hard found a site over 0.1 eV lower for 16 of 81 charges, and ended that much higher for 3. Real films have rarer and deeper sites, and other defects, than a few small cells do, and their density may differ.", "film_alone": {"atoms_in_a_cell": {"B": 66, "N": 66}, "density_g_per_cm3": 2.14, "r²SCAN_permittivity_at_Γ_as_a_median_of_three_cells": {"static": 5.74, "optical": 3.69}, "gap_at_Γ_eV": {"r²SCAN": 2.53, "r²SCAN+rVV10": 2.5, "PBEsol": 1.99, "HSE06": 3.39, "DD-PBE0": 4.33}, "flaws_summed_over_these_cells": {"B with 4 bonds": 2}}, "definitions": "An energy of solution is that of moving one atom from its own crystal (ferromagnetic fcc Ni, relaxed in each semilocal method on a dense mesh), or from the vacuum, to the lowest site found in a cell. Any electrons go to or from the middle of that method's gap. A real contact sets another Fermi level, and each eV higher adds the charge × 1 eV, so a negative energy needn't mean that the metal dissolves. A charge is the whole cell's, and needn't be the guest's oxidation state. Its images are corrected by Kumagai and Oba's scheme. Charges from −1 to +3 were tried. A learned potential relaxed over 100 starts in a cell, in its voids and its bonds, and at each charge r²SCAN relaxed the lowest few and some others. In cell 3 r²SCAN also started from low sites found there for Zn. The guest replaces no atom, so a slow reaction with the film could end lower. A charge has values only if r²SCAN leaves no loose electron, hole or spin in the film in at least half of the cells, though the film's own bonds may take up or give a pair of electrons. A level under 0 or over the gap lies in a band. Two of the film's atoms count as bonded up to 0.33 Å over their covalent radii's sum, unless both are Si, Ge, B or P and they share two or more N, O or C neighbours. A bond is listed as broken or made only if their distance also changes by over 0.5 Å, and a metal's contacts with metals, Si or Ge aren't listed.", "stablest_charge_at_mid-gap": {"r²SCAN": "0", "r²SCAN+rVV10": "0", "PBEsol": "0", "HSE06": "+1", "DD-PBE0": "+1"}, "its_mean_energy_of_solution_eV": {"from_its_crystal": {"r²SCAN": 0.68, "r²SCAN+rVV10": 0.63, "PBEsol": 0.52}, "from_the_free_atom": {"r²SCAN": -3.91, "r²SCAN+rVV10": -4.22, "PBEsol": -4.94, "HSE06": -3.35, "DD-PBE0": -3.38}}, "references'_moments_μB": {"the_free_atom": 2.0, "an_atom_of_its_crystal": {"r²SCAN": 0.7, "r²SCAN+rVV10": 0.7, "PBEsol": 0.6}}, "mean_charge_levels_over_the_valence_edge_eV": {"r²SCAN": {"+2/+1": 0.11, "+1/0": 1.03}, "r²SCAN+rVV10": {"+2/+1": 0.12, "+1/0": 1.0, "0/−1": 2.19}, "PBEsol": {"+2/+1": 0.1, "+1/0": 0.5, "0/−1": 1.97}, "HSE06": {"+2/+1": 0.54, "+1/0": 2.09, "0/−1": 2.77}, "DD-PBE0": {"+2/+1": 1.0, "+1/0": 2.64, "0/−1": 3.27}}, "methods_agree_on": {"the_stablest_charge": false, "the_sign_from_its_crystal": true, "the_sign_from_the_free_atom": true}, "by_charge": {"−1": {"mean_from_its_crystal_eV": {"r²SCAN+rVV10": 1.57, "PBEsol": 1.5}, "mean_from_the_free_atom_eV": {"r²SCAN": -2.96, "r²SCAN+rVV10": -3.28, "PBEsol": -3.96, "HSE06": -1.88, "DD-PBE0": -1.79}, "r²SCAN_lowest_sites": {"cell 1": {"charge_correction_in_that_eV": 0.28, "film's_bonds_changed": {"broken": {"B–N": 1}, "made": {"B–N": 2}}, "neighbours_Å": "B 1.90, N 2.04, N 2.17, B 2.33", "guest's_Bader_charge_e": 0.22, "cell's_moment_μB": 1.0, "guest's_Hirshfeld_moment_μB": 0.85, "highest_filled_level": {"over_the_film's_valence_edge_eV": 2.39, "share_on_the_guest": 0.8}}, "cell 2": {"charge_correction_in_that_eV": 0.19, "film's_bonds_changed": {"broken": {"B–N": 1}, "made": {"B–N": 2}}, "neighbours_Å": "N 1.89, N 1.97, B 2.03, B 2.13", "guest's_Bader_charge_e": 0.35, "cell's_moment_μB": 1.0}, "cell 3": {"charge_correction_in_that_eV": 0.35, "film's_bonds_changed": {"broken": {"B–N": 3}, "made": {"B–N": 5}}, "guest's_Bader_charge_e": 0.42, "cell's_moment_μB": 1.0, "guest's_Hirshfeld_moment_μB": 0.7, "highest_filled_level": {"over_the_film's_valence_edge_eV": 1.59, "share_on_the_guest": 0.37}}}}, "0": {"mean_from_its_crystal_eV": {"r²SCAN": 0.68, "r²SCAN+rVV10": 0.63, "PBEsol": 0.52}, "mean_from_the_free_atom_eV": {"r²SCAN": -3.91, "r²SCAN+rVV10": -4.22, "PBEsol": -4.94, "HSE06": -2.96, "DD-PBE0": -2.9}, "r²SCAN_lowest_sites": {"cell 1": {"from_its_crystal_eV": 0.68, "film's_bonds_changed": {"broken": {"B–N": 3}, "made": {"B–N": 3}}, "neighbours_Å": "N 1.86, N 2.00, B 2.09, B 2.23, B 2.44, N 2.44", "guest's_Bader_charge_e": 0.41, "cell's_moment_μB": 0, "highest_filled_level": {"over_the_film's_valence_edge_eV": 0.84, "share_on_the_guest": 0.81}}, "cell 2": {"from_its_crystal_eV": 1.17, "film's_bonds_changed": {"broken": {"B–N": 1}, "made": {"B–N": 2}}, "neighbours_Å": "N 1.89, N 1.98, B 2.03, B 2.14", "guest's_Bader_charge_e": 0.35, "cell's_moment_μB": 0, "highest_filled_level": {"over_the_film's_valence_edge_eV": 0.64, "share_on_the_guest": 0.71}}, "cell 3": {"from_its_crystal_eV": 0.19, "film's_bonds_changed": {"broken": {"B–N": 6}, "made": {"B–N": 6, "B–B": 1}}, "neighbours_Å": "N 1.80, N 1.85, N 1.97, N 1.98, B 2.10", "guest's_Bader_charge_e": 0.84, "cell's_moment_μB": 0, "lowest_empty_level": {"over_the_film's_valence_edge_eV": 1.83, "share_on_the_guest": 0.37}}}}, "+1": {"mean_from_its_crystal_eV": {"r²SCAN": 0.92, "r²SCAN+rVV10": 0.88, "PBEsol": 1.02}, "mean_from_the_free_atom_eV": {"r²SCAN": -3.67, "r²SCAN+rVV10": -3.97, "PBEsol": -4.44, "HSE06": -3.35, "DD-PBE0": -3.38}, "r²SCAN_lowest_sites": {"cell 1": {"from_its_crystal_eV": 1.01, "charge_correction_in_that_eV": 0.27, "film's_bonds_changed": {"broken": {"B–N": 2}, "made": {"B–N": 3}}, "neighbours_Å": "N 1.88, N 1.88, N 2.01, N 2.54", "guest's_Bader_charge_e": 0.7, "cell's_moment_μB": 1.0, "guest's_Hirshfeld_moment_μB": 0.85, "highest_filled_level": {"over_the_film's_valence_edge_eV": 0.42, "share_on_the_guest": 0.51}}, "cell 2": {"from_its_crystal_eV": 0.76, "charge_correction_in_that_eV": 0.17, "film's_bonds_changed": {"broken": {"B–N": 2}, "made": {"B–N": 2}}, "neighbours_Å": "N 1.98, N 2.05, N 2.07, B 2.16", "guest's_Bader_charge_e": 0.68, "cell's_moment_μB": 1.0, "guest's_Hirshfeld_moment_μB": 0.86, "highest_filled_level": {"over_the_film's_valence_edge_eV": 0.42, "share_on_the_guest": 0.9}}, "cell 3": {"from_its_crystal_eV": 0.97, "charge_correction_in_that_eV": 0.27, "film's_bonds_changed": {"broken": {"B–N": 6}, "made": {"B–N": 7}}, "guest's_Bader_charge_e": 0.77, "cell's_moment_μB": 1.0, "guest's_Hirshfeld_moment_μB": 0.92, "highest_filled_level": {"over_the_film's_valence_edge_eV": -0.56, "share_on_the_guest": 0.57}, "lowest_empty_level": {"over_the_film's_valence_edge_eV": 1.43, "share_on_the_guest": 0.68}}}}, "+2": {"mean_from_its_crystal_eV": {"r²SCAN+rVV10": 2.01, "PBEsol": 1.92}, "mean_from_the_free_atom_eV": {"r²SCAN": -2.52, "r²SCAN+rVV10": -2.83, "PBEsol": -3.54, "HSE06": -2.19, "DD-PBE0": -2.21}, "r²SCAN_lowest_sites": {"cell 1": {"from_its_crystal_eV": 1.75, "charge_correction_in_that_eV": 1.06, "film's_bonds_changed": {"broken": {"B–N": 2}, "made": {"B–N": 3}}, "neighbours_Å": "N 1.83, N 1.86, N 1.93, N 2.13", "guest's_Bader_charge_e": 0.89, "cell's_moment_μB": 0, "lowest_empty_level": {"over_the_film's_valence_edge_eV": 0.6, "share_on_the_guest": 0.54}}, "cell 2": {"charge_correction_in_that_eV": 0.98, "film's_bonds_changed": {"broken": {"B–N": 2}, "made": {"B–N": 2}}, "neighbours_Å": "N 1.89, N 2.04, N 2.05", "guest's_Bader_charge_e": 1.02, "cell's_moment_μB": 2.0, "guest's_Hirshfeld_moment_μB": 1.47, "lowest_empty_level": {"over_the_film's_valence_edge_eV": -0.7, "share_on_the_guest": 0.71}}, "cell 3": {"charge_correction_in_that_eV": 1.15, "film's_bonds_changed": {"broken": {"B–N": 3}, "made": {"B–N": 4}}, "neighbours_Å": "N 1.82, N 1.89, N 1.97, N 1.99, B 2.13", "guest's_Bader_charge_e": 0.83, "cell's_moment_μB": 0, "lowest_empty_level": {"over_the_film's_valence_edge_eV": -0.01, "share_on_the_guest": 0.42}}}}}, "charges_with_no_value": {"+3": "In r²SCAN a hole lies in the film, or in a new bond between its anions, in most or all of the cells."}, "doubts": ["Some of these results are doubtful; see the notes after them."], "notes_on_the_results": {"doubts": ["At charge −1 in cell 1, the guest binds to or undoes a flaw of the cell's own (B with 4 bonds), which may hold some of the charge, and may be rarer in a real film.", "At charge −1 in cell 1, a site that was lower only by the film's own settling was passed over.", "At charge −1 in cell 2, in r²SCAN, r²SCAN+rVV10, PBEsol and HSE06, an electron lies in the film, away from the guest.", "At charge −1 in cell 2, in DD-PBE0, much of the spin lies in the film, away from the guest.", "At charge −1 in cell 2, the film ends 2.75 eV lower in r²SCAN once the guest is taken out again, and that gain isn't counted.", "At charge −1 in cell 3, a site that was lower only by the film's own settling was passed over.", "At charge −1 in cell 3, the film ends 0.84 eV lower in r²SCAN once the guest is taken out again, and that gain isn't counted.", "At charge 0 in cell 1, the film ends 0.56 eV lower in r²SCAN once the guest is taken out again, and that gain isn't counted.", "At charge 0 in cell 2, the film ends 2.75 eV lower in r²SCAN once the guest is taken out again, and that gain isn't counted.", "At charge 0 in cell 3, a site that was lower only by the film's own settling was passed over.", "At charge 0 in cell 3, the film ends 2.41 eV lower in r²SCAN once the guest is taken out again, and that gain isn't counted.", "At charge +1 in cell 1, a site that was lower only by the film's own settling was passed over.", "At charge +1 in cell 2, the film ends 2.57 eV lower in r²SCAN once the guest is taken out again, and that gain isn't counted.", "At charge +1 in cell 3, the film ends 4.10 eV lower in r²SCAN once the guest is taken out again, and that gain isn't counted.", "At charge +2 in cell 2, the state in PBEsol has a moment of about 0 μB, but the structure was found with 2.", "At charge +2 in cell 2, the film ends 2.57 eV lower in r²SCAN once the guest is taken out again, and that gain isn't counted.", "At charge +2 in cell 3, a site that was lower only by the film's own settling was passed over.", "At charge +2 in cell 3, the film ends 1.66 eV lower in r²SCAN once the guest is taken out again, and that gain isn't counted.", "At charge +2, the cells' sites rank quite differently in PBEsol, HSE06 and DD-PBE0 than in r²SCAN, so the mean there is probably too high, and its levels unsure."]}, "run_times": ["the guest's starting places, by geometry alone, 3 runs: 21 to 22 s each on 4 vCPUs (Intel Xeon).", "relaxations with a learned potential, and not DFT, 30 runs (133 atoms): 6 to 31 s each on one shared H100.", "relaxations at each charge, in r²SCAN at the searches' cutoff, in our DFT code, 3 runs (133 atoms): 248 to 256 s each on one H100.", "relaxations at each charge, in r²SCAN at the searches' cutoff, in our DFT code, 9 runs (133 atoms): 133 to 2,224 s each on 4 vCPUs (AMD EPYC, AMD EPYC 9755).", "single points in r²SCAN, then r²SCAN+rVV10, then PBEsol, with the search for lower states, in our DFT code, 15 runs (132 to 133 atoms): 33 to 322 s each on 8 vCPUs (AMD EPYC, AMD EPYC 9755, Intel Xeon 6975P-C).", "single points in HSE06, then DD-PBE0, with the search for lower states, in our DFT code, 3 runs (132 atoms): 12 to 15 s each on one H200.", "relaxations of the film with the guest taken out, in r²SCAN at the searches' cutoff, in our DFT code, 15 runs (132 atoms): 115 to 749 s each on 4 vCPUs (AMD EPYC, AMD EPYC 9755, Intel Xeon).", "single points in r²SCAN, with the search for lower states, in our DFT code, 15 runs (132 atoms): 29 to 205 s each on 8 vCPUs (AMD EPYC, AMD EPYC 9755).", "single points in HSE06, then DD-PBE0, with the search for lower states, in our DFT code, 12 runs (133 atoms): 23 to 46 s each on one H100.", "the free atom in r²SCAN, in our DFT code (1 atoms): 366 s on 8 vCPUs (AMD EPYC).", "the free atom in r²SCAN+rVV10, in our DFT code (1 atoms): 402 s on 8 vCPUs (AMD EPYC).", "the free atom in PBEsol, in our DFT code (1 atoms): 344 s on 8 vCPUs (AMD EPYC).", "the free atom in HSE06, in our DFT code (1 atoms): 171 s on 8 vCPUs (AMD EPYC).", "the free atom in DD-PBE0, in our DFT code (1 atoms): 1,091 s on 8 vCPUs (AMD EPYC).", "the guest's own crystal, relaxed in r²SCAN, in our DFT code (1 atoms): 9 s on 8 vCPUs (AMD EPYC).", "the guest's own crystal, relaxed in r²SCAN+rVV10, in our DFT code (1 atoms): 8 s on 8 vCPUs (AMD EPYC).", "the guest's own crystal, relaxed in PBEsol, in our DFT code (1 atoms): 8 s on 8 vCPUs (AMD EPYC)."]}